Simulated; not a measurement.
{"fragment": "Al(Me-amd)Cl", "formula": "AlC4H9N2Cl", "abbreviations": {"Me-amd": "N,N'-dimethylacetamidinate, C4H9N2"}, "face": "NiAl(100)", "about": "Part of a network of reactions for the thermal atomic layer deposition of NiAl on itself. The slab was cut from the crystal at rev-vdW-DF2's lattice (a = 2.881 Å), and is 8.6 Å thick, with its lowest 57% of atoms held and Al outermost. In rev-vdW-DF2 its surface energy is 26% above that of the lowest face that was tried, (110), at chemical potentials midway between those of the film's equilibria with its two neighbouring solids. In rev-vdW-DF2's tests of this slab with Cl, CO and an adatom, a finer k-mesh than the energies' moved an energy of adsorption by up to 0.02 eV (1.4%), a wider cell (where the site was the same) by 0.007 eV (0.4%), and more held layers by 0.03 eV (1.9%), where the percentages are of those energies' mean size.", "method": "Plane-wave PAW DFT. rev-vdW-DF2 made the structures and vibrations, from starts that learned potentials proposed, and r²SCAN+rVV10, optB88-vdW and RPBE are single points on those structures. optB88-vdW is close kin to rev-vdW-DF2, so their agreement shows little, and RPBE has no dispersion, so it binds large fragments too weakly. A star marks what is adsorbed. Each fragment is alone in its cell on a clean face, where a film that grows is crowded and rough. Energies are electronic, with no zero-point energy unless they say so. The slab is Al48Ni36, with its lowest 48 atoms held, in a cell of 1.00 nm² by 25 Å, with a dipole correction. Its k-mesh is 2×2 shifted for structures and 3×3 shifted for energies, which are extrapolated from a Gaussian smearing of 0.2 eV. Each energy had a search for lower electronic states. rev-vdW-DF2's also tested for a magnet, and the other methods have spin only where it found one. Free molecules and solids were relaxed in rev-vdW-DF2 too, in cells and meshes of their own, and each method has one cutoff for them and the slab. Atoms count as bonded within 1.22 times the sum of their covalent radii plus 0.1 Å, and hollows of different stacking aren't told apart. Wavenumbers are with the slab held still, so by the reduced mass the stretch of a bond to one of its atoms is too low, by up to about half where that atom is much the lighter.", "search": "The learned potential PET-MAD relaxed 112 starts, which were made by docking it at random sites. It then tried 96 changes to the lowest. Another learned potential relaxed 144 more starts. DFT relaxed 2 of the proposed structures.", "known_errors": ["Against 9 binding energies of H, O and small molecules on Ru, Rh and Ir, derived from measurements, the mean absolute error was 0.33 eV (29% of the mean size) in rev-vdW-DF2, 0.49 (43%) in r²SCAN+rVV10, 0.33 (29%) in optB88-vdW and 0.29 (25%) in RPBE. In rev-vdW-DF2, all of them were too strong. RPBE's error is mostly that of NH₃ and two alkanes, which it binds too weakly or not at all. In rev-vdW-DF2, 7 differences between them of over 0.2 eV (0.61 on average) were 25% off, and 100% had the right sign. So rev-vdW-DF2 missed our pass mark (0.2 eV and 25%, with differences under 50% off and 85% right in sign). Trends between faces are barely tested. No measured case had a halogen, a precursor or a large ligand, or was on Mo or a compound.", "In all 26 whole reactions that were checked against tabulated enthalpies (of metal halides, carbonyls and RuO₄), all four methods put the way from the gaseous precursor to the film too far uphill, by a mean 1.6 to 1.9 eV a molecule (47% to 57% of the mean size). Their spread doesn't show this error, and how it's shared among the steps is unknown.", "A random 75 early fragments were searched again, about three times as hard and from another seed. In rev-vdW-DF2 that found a state over 0.1 eV lower (3% of a mean formation energy) in 6 of them, by at most 0.8 eV. The larger ones among them had had about 50 to 65 starts on PET-MAD, where later ones have 112."], "first_starts_that_became_something_else_on_PET-MAD": {"Al(Me-amd)* + Cl*": 22}, "formation_energy_eV": {"reaction": "Al(solid) + 4 CH4(g) + 2 NH3(g) + HCl(g) → Al(Me-amd)Cl* + 7 H2(g)", "rev-vdW-DF2": -0.6, "r²SCAN+rVV10": -0.23, "optB88-vdW": -1.02, "RPBE": 1.93, "range": "2.95 eV, 312% of their mean size (0.79 eV without RPBE)", "signs": "differ, but only by RPBE's"}, "in_rev-vdW-DF2": {"bonded": "Al to 3 Al; N to 1 Al (×2); C to 1 Al", "bonds_to_the_slab_Å": {"Al1–Al(s)": [2.5, 3.13, 3.13], "N6–Al(s)": [1.99], "C7–Al(s)": [2.04], "N12–Al(s)": [2.0]}, "own_bonds_Å": {"Al1–N6": 1.96, "C2–N6": 1.48, "Al1–C7": 2.51, "N6–C7": 1.56, "C7–C8": 1.52, "Al1–N12": 1.96, "C7–N12": 1.56, "N12–C13": 1.48, "Al1–Cl17": 2.14}, "bader_charge_e": "not given, as its basins were doubtful", "work_function_eV": {"clean": 4.22, "with_it": 4.29}, "largest_move_of_a_slab_atom_Å": 0.17, "poses_and_their_eV_above_it_on_the_structures_mesh": [["Al to 3 Al; N to 1 Al (×2); C to 1 Al", 0.0], ["Al to 4 Al; N to 2 Al; C to 1 Al; N to 1 Al", 0.27]], "structure_Å": "Al1 0.00 0.00 2.27; C2 2.20 -1.89 2.94; H3 1.57 -2.78 2.88; H4 3.24 -2.19 2.73; H5 2.14 -1.50 3.96; N6 1.71 -0.91 1.94; C7 2.43 0.47 1.88; C8 3.41 0.66 3.03; H9 2.95 0.57 4.03; H10 4.22 -0.07 2.95; H11 3.88 1.65 2.95; N12 1.24 1.48 1.94; C13 1.33 2.57 2.93; H14 0.41 3.17 2.87; H15 2.18 3.25 2.72; H16 1.42 2.20 3.96; Cl17 -0.62 -0.12 4.32; Al(s) -0.98 -0.19 -0.02; Al(s) 0.80 2.10 0.09; Al(s) 1.54 -1.64 0.10; Al(s) 3.23 0.63 0.01"}, "run_times": ["a search for a fragment's poses with the learned potential PET-MAD (101 atoms): 778 s on 16 vCPUs (Intel Xeon).", "relaxations with a learned potential, and not DFT (101 atoms): 25 s on one shared H100.", "rev-vdW-DF2 relaxation of a slab, 3 runs (84 to 101 atoms): 53 to 104 s each on 16 vCPUs (AMD EPYC, Intel Xeon).", "rev-vdW-DF2 single point on a slab, with a search for lower electronic states, 3 runs (84 to 101 atoms): 25 to 516 s each on 16 vCPUs (AMD EPYC, Intel Xeon).", "r²SCAN+rVV10 single point on a slab, with a search for lower electronic states, 2 runs (84 to 101 atoms): 207 to 214 s each on 16 vCPUs (Intel Xeon).", "optB88-vdW single point on a slab, with a search for lower electronic states, 2 runs (84 to 101 atoms): 37 to 49 s each on 16 vCPUs (AMD EPYC).", "RPBE single point on a slab, with a search for lower electronic states, 2 runs (84 to 101 atoms): 37 to 58 s each on 16 vCPUs (AMD EPYC, Intel Xeon).", "rev-vdW-DF2 force constants of an adsorbate by finite differences in the DFT code, 3 runs (101 atoms): 730 to 903 s each on 16 vCPUs (Intel Xeon)."]}